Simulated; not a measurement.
{"formula": "YTe2", "space_group": "Immm", "property": "Bader charges", "method": {"name": "r²SCAN+rVV10, with Bader's analysis of the density", "program": "our DFT code", "known_error": "In our tests on over 100 crystals, our DFT code's and VASP's mean charges of an element differed by 0.01 e in the median, and by about 0.3 e at most, in perchlorates, where our DFT code's match a calculation with all the electrons."}, "notes": ["Sites are numbered by element in the order of the structure's list, and are given only where an element's atoms differ by 0.05 e or more.", "A Bader charge is not an oxidation state: in a salt it's usually smaller, and in an alloy it also counts how the atoms share the space.", "Our own script averages the atoms' charges, and gives any maximum of the density on a bond between two like atoms of a non-metal or metalloid to those atoms.", "Electrons between the atoms, as in an electride, count as an atom's unless the density has a maximum there.", "The values leave out spin–orbit coupling."], "structure": {"cell": {"a": 4.217, "b": 5.999, "c": 14.413}, "sites": [["Y", "4i", 0, 0, 0.3614], ["Te", "4g", 0, 0.2506, 0], ["Te", "4j", 0.5, 0, 0.2097]], "relaxed_in": "r²SCAN+rVV10", "starting_structure": "a calculated one from the Alexandria database"}, "values": {"mean_charges_e": {"Y": 1.81, "Te": -0.9}, "charges_of_unlike_sites_e": {"Te1": -0.73, "Te2": -1.08}, "mean_basin_volumes_Å3": {"Y": 16.2, "Te": 37.5}}, "ground_state": {"method": "r²SCAN+rVV10", "program": "our DFT code", "energy_above_hull_meV_per_atom": 21, "magnetic_order": "none"}, "notes_on_the_results": {"notes": ["The remaining notes are on the crystal's structure and ground state.", "Only estimates put some other structures of this formula higher, so one may still be lower. They rest on stored DFT results in our DFT code's r²SCAN and VASP's r²SCAN+rVV10, shifted by a fit to the scale of our DFT code's r²SCAN+rVV10. Only the shift depends on structures that a learned potential relaxed."]}, "run_times": {"this_property": ["Our DFT code, r²SCAN+rVV10 single point with Bader charges (6 atoms, 480 k-points): 23 s on 4 vCPUs (AMD EPYC)."]}}